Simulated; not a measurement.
{"formula": "TeBr2", "space_group": "P1", "property": "band gap", "method": {"name": "HSE06, without phonons or spin–orbit coupling, but for the values that name the coupling", "program": "dft", "known_error": "In our tests on 150 semiconductors to which it gave 1 to 4 eV, HSE06 missed the measured gap by 0.3 eV on average, and was up to about 1 eV too narrow in ionic ones."}, "notes": ["HSE06's band edges were sought on its k-mesh, at points where the ground state's bands lie at or near their edges, and where its own levels pointed to a narrower gap. So a place that symmetry doesn't fix is usually taken from those bands, and is only rough.", "The change that spin–orbit coupling makes to the gap is from HSE06 made self-consistent with it.", "In our tests on 16 gaps under 4 eV, HSE06 with the coupling was 0.2 eV narrower than measured on average, and it can be 1 eV narrower in an ionic crystal.", "Coordinates of k are in the reciprocal axes of the conventional cell."], "caution": "The crystal's structure or ground state is in some doubt; see the notes after the results.", "values": {"band_gap_eV": 1.92, "gap_type": "direct", "valence_top_at": "near k = (0.01, 0.34, 0.48)", "conduction_bottom_at": "near k = (0.01, 0.34, 0.48)", "least_direct_gap_eV": 1.92, "band_gap_with_spin_orbit_eV": 1.54, "gap_type_with_spin_orbit": "indirect, but nearly direct", "least_direct_gap_with_spin_orbit_eV": 1.56}, "structure": {"cell": {"a": 4.118, "b": 6.902, "c": 8.139, "alpha": 65.84, "beta": 94.79, "gamma": 74.4}, "sites": [["Te", "1a", 0, 0, 0], ["Te", "1a", 0.2694, 0.3625, 0.8956], ["Br", "1a", -0.0185, 0.2655, 0.6132], ["Br", "1a", 0.3822, 0.3632, 0.2065], ["Br", "1a", 0.6739, 0.7247, 0.7743], ["Br", "1a", 1.1118, 0.8491, 0.3473]], "relaxed_in": "r²SCAN+rVV10", "starting_structure": "a calculated one from the Alexandria database"}, "ground_state": {"method": "r²SCAN+rVV10", "program": "dft", "energy_above_hull_meV_per_atom": 33, "band_gap_eV": 1.52, "band_gap_with_spin_orbit_eV": 1.19, "magnetic_order": "none"}, "notes_on_the_results": {"notes": ["The remaining notes are on the crystal's structure and ground state.", "The crystal's relaxation moved far from the starting structure."]}, "run_times": {"this_property": ["HSE06 single point with band energies, 2 runs (6 atoms, bands at 5 k-points): 13 s (24 k-points) and 21 s (64 k-points) on 16 vCPUs (Intel Xeon).", "HSE06+SOC single point with band energies (6 atoms, 24 k-points, bands at 5 k-points): 2.0 min on 16 vCPUs (Intel Xeon).", "Together these used 41 vCPU-minutes."]}}